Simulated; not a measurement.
{"material": "amorphous SiO₂/largely crystalline HfO₂ with an oxide layer of 75% Ce and 25% Gd", "family": "dipole layers between amorphous silica and largely crystalline hafnia", "design": {"dopant": "Ce", "codopant": "Gd", "share": 25}, "added_cations_1e14_per_cm2": {"Ce": 5.44, "Gd": 1.81}, "method": "Learned potentials made this structure. NEP89 quenched the two films, and PET-MAD relaxed them, and then, with every mass set to 25 u, melted the middle of the stack at 5000 K, held it at 3200 K for 4.5 ps, cooled it to 1400 K in 9 ps and then to 100 K, and relaxed it. r²SCAN in VASP at 420 eV (PAW, Γ point, dipole correction) then relaxed it for up to 12 steps, towards 0.12 eV/Å. Atoms tagged 0 stayed where the potentials put them, and those tagged 2 moved as one body. A threshold shift is the vacuum step of a blank, which is the same stack with a layer of HfO₂, less this stack's. The learned potential is poor for open 4f shells, so it melted Y in place of Gd, and only the DFT relaxation tells the two apart. There Gd is trivalent, with its 4f electrons held in the core, so their levels are left out of the gap. Our DFT code has no PAW file of Eu, Gd or Yb with 4f in the core, so VASP calculated these cells. The undoped ones are our DFT code's.", "check_against_measurements": "This method missed its check: for six elements, differences between mean shifts were 0.32 V off, where 0.25 was allowed and predicting no change gives 0.44. That supports a large change's direction, and not its size. The other quantities are unchecked. No measured shift was compared for Ce. Measured with Gd alone, in other stacks: about −0.35 V from a cap of unknown dose, though +0.11 V without the gate's silicon overlayer (Caraveo-Frescas et al., Applied Physics Letters, 2012).", "limits": "There is no silicon channel, gate metal or fixed charge, and the layer was put at the interface by hand. The potentials have no explicit long-range electrostatics. PET-MAD's energies favour large dipoles more than r²SCAN's do, so it probably exaggerates differences between layers. The slab's free faces can set its gap. The melt's height is fixed by an assumed volume for each oxide, which the added thickness mostly repeats.", "note": "This is one small glass. Its step scatters from glass to glass by 0.6 to 1.2 V, depending on the layer, so only the mean of many is a prediction. A state's shares are of its weight inside VASP's PAW spheres, and another division would give other shares.", "zero_of_the_shifts": "The blank only adds HfO₂ to HfO₂, which should shift nothing, yet its vacuum step lies 0.26 ± 0.05 V from that of the stack with no layer, for an unknown cause. So the zero of these shifts is unsure by about that much, and those from the blank were mostly more negative than the measured ones.", "threshold_shift_of_all_cells_V": {"mean": -0.508, "standard_error": 0.065, "cells": 121, "mean_from_the_stack_with_no_layer": -0.233}, "r2SCAN": {"vacuum_step_hafnia_less_silica_eV": -1.384, "slab_gap_eV": 1.423, "highest_filled_state_shares": {"O": 0.87, "Si": 0.0, "Hf": 0.05, "Ce": 0.08, "Gd": 0.0}, "lowest_empty_state_shares": {"O": 0.01, "Si": 0.0, "Hf": 0.0, "Ce": 0.99, "Gd": 0.0}, "threshold_shift_V": 0.468, "largest_force_left_eV_per_angstrom": 0.196, "dopants": {"Ce": {"effective_coordination_number": 4.89, "oxygen_bond_angstrom": 2.237, "share_of_its_oxygens_on_Si": 0.41, "share_of_its_oxygens_on_Hf": 0.52}, "Gd": {"effective_coordination_number": 4.41, "oxygen_bond_angstrom": 2.224, "share_of_its_oxygens_on_Si": 0.67, "share_of_its_oxygens_on_Hf": 0.0}}, "Si_O_Si_bridges": 40, "oxygens_on_one_Si": 16, "O_O_bonds": 0}, "structure_from_the_learned_potentials": {"cell_angstrom": [10.5, 10.5, 30.0], "elements": "O O O O O O O O O O Si O O Si O Si O Si Si Si O O Si O Si Si O O O O O O O O O Si Si Si Si O O O O Si Si Si Si O O O O O O Si O Si Si Si O Si Si O O O Si O O O O O O O O O Hf O O Hf O O O O Hf Hf O Hf Hf O O O O O O O Hf Hf Hf O O O Hf O O O O Hf O O O O O Hf Hf O O O O Hf O O O Hf Hf O O Hf Hf O O O Hf O Hf O O Hf Hf O Hf O Hf O O O O O Ce Ce O O O O Ce Ce O O O Gd O O O Ce Gd O Ce O O", "tags": "11111101011001100110110011000111111010000000110010101101010001010100000021221212222211112112111112211221111222121222221121212211222221111121221111111111111111111111111", "positions_angstrom": [[2.634, 6.712, 12.704], [7.726, 1.777, 15.327], [9.697, 9.883, 11.122], [1.322, 0.472, 10.147], [9.596, 5.061, 11.309], [1.655, 4.89, 11.137], [4.453, 9.65, 6.942], [1.202, 8.893, 12.813], [8.537, 1.467, 6.493], [8.348, 7.221, 10.653], [3.026, 5.484, 11.737], [7.376, 3.233, 5.18], [0.946, 4.693, 7.182], [3.793, 2.731, 12.491], [6.018, 0.149, 10.833], [6.876, 3.673, 9.104], [5.668, 2.308, 6.705], [6.209, 0.99, 12.276], [1.518, 2.058, 10.428], [7.638, 4.477, 6.221], [7.433, 4.758, 10.119], [6.983, 2.119, 9.55], [7.037, 1.801, 5.966], [3.736, 7.984, 9.001], [1.029, 1.16, 16.402], [10.414, 10.267, 9.713], [4.227, 7.091, 6.594], [0.634, 2.072, 6.774], [2.06, 8.692, 7.075], [0.363, 4.037, 13.374], [9.118, 8.881, 13.415], [3.957, 5.836, 10.488], [0.019, 0.674, 13.318], [0.252, 2.656, 11.263], [8.668, 10.09, 18.89], [10.15, 5.696, 7.206], [9.158, 9.789, 17.333], [1.544, 3.213, 7.511], [5.978, 0.838, 9.352], [6.539, 0.26, 5.588], [0.088, 8.867, 8.908], [5.784, 6.479, 8.571], [7.687, 3.846, 7.719], [4.573, 2.698, 7.831], [1.715, 7.585, 13.712], [4.818, 7.04, 9.796], [0.469, 8.68, 7.326], [9.09, 5.178, 6.081], [5.544, 7.8, 10.975], [5.279, 3.87, 8.746], [3.363, 7.174, 17.55], [10.352, 9.984, 6.55], [2.902, 2.214, 11.233], [10.272, 9.729, 12.681], [9.738, 0.863, 8.68], [0.348, 4.212, 11.785], [5.798, 6.813, 6.963], [8.727, 5.775, 10.141], [4.536, 1.378, 8.787], [9.944, 0.983, 7.08], [3.575, 8.362, 7.412], [7.991, 9.674, 16.196], [6.461, 5.6, 6.134], [3.315, 1.911, 13.797], [6.073, 9.755, 6.805], [5.335, 2.352, 12.175], [9.519, 5.755, 8.699], [6.605, 8.215, 6.653], [3.15, 3.108, 7.17], [6.627, 10.364, 8.221], [1.504, 2.949, 9.099], [10.481, 7.232, 6.809], [4.596, 1.349, 23.002], [8.791, 4.22, 15.013], [1.094, 8.07, 24.392], [1.091, 9.324, 22.809], [3.664, 9.88, 18.922], [6.342, 5.486, 23.292], [2.86, 5.204, 21.191], [1.096, 6.598, 23.004], [6.342, 4.111, 24.762], [8.09, 9.326, 22.809], [9.843, 5.487, 23.292], [4.595, 2.818, 24.394], [4.986, 7.488, 19.76], [2.649, 1.254, 19.404], [9.938, 1.272, 19.552], [6.547, 5.576, 17.161], [8.093, 6.601, 23.002], [0.965, 2.517, 19.14], [4.524, 2.037, 19.359], [1.097, 4.073, 22.812], [6.405, 5.226, 21.091], [9.93, 8.389, 17.159], [2.998, 6.466, 19.501], [1.164, 9.01, 20.718], [6.302, 0.461, 16.176], [2.845, 1.671, 24.819], [2.843, 4.112, 24.77], [9.73, 0.001, 21.182], [8.132, 3.771, 20.737], [9.839, 1.672, 24.819], [2.845, 6.922, 24.82], [9.839, 2.671, 21.034], [2.315, 1.199, 17.38], [6.321, 6.079, 19.152], [2.745, 2.712, 20.92], [6.343, 9.362, 24.767], [8.094, 1.354, 22.993], [4.594, 6.601, 23.0], [2.841, 0.009, 21.196], [9.841, 0.236, 23.293], [4.556, 3.678, 20.727], [6.342, 6.92, 24.819], [9.843, 6.922, 24.818], [4.6, 9.325, 22.807], [4.591, 4.074, 22.811], [2.843, 0.236, 23.292], [7.268, 7.196, 14.005], [9.856, 5.206, 21.086], [1.092, 1.349, 23.009], [4.448, 9.183, 20.641], [4.595, 8.07, 24.392], [7.743, 7.543, 19.452], [2.844, 9.363, 24.761], [8.093, 2.82, 24.388], [6.366, 1.336, 19.155], [4.414, 10.23, 15.836], [8.094, 4.078, 22.806], [6.348, 1.669, 24.816], [8.093, 8.071, 24.393], [9.842, 4.114, 24.763], [6.346, 0.234, 23.291], [1.366, 7.792, 19.024], [8.097, 4.884, 19.06], [1.074, 3.923, 20.682], [8.234, 9.067, 20.656], [6.361, 10.188, 20.864], [1.093, 2.822, 24.396], [9.631, 5.69, 16.935], [2.844, 5.484, 23.296], [9.838, 9.363, 24.764], [1.304, 5.23, 19.11], [6.406, 2.662, 20.866], [8.215, 2.288, 19.023], [5.659, 10.434, 13.39], [2.634, 8.972, 17.171], [9.932, 6.506, 18.969], [6.19, 10.27, 17.991], [1.011, 10.418, 19.327], [1.502, 10.406, 15.47], [9.929, 7.964, 20.79], [8.73, 7.465, 15.212], [3.327, 10.301, 14.044], [4.522, 4.955, 19.175], [0.521, 6.786, 14.462], [0.528, 2.524, 15.721], [0.43, 4.709, 15.43], [6.185, 2.213, 17.268], [3.685, 4.329, 12.677], [10.109, 0.646, 17.199], [7.69, 3.883, 16.864], [7.27, 8.376, 12.013], [7.753, 1.35, 12.485], [9.156, 2.25, 13.867], [2.856, 7.907, 21.017], [2.77, 8.231, 14.772]]}, "structure_after_r2SCAN": {"cell_angstrom": [10.5, 10.5, 30.0], "elements": "O O O O O O O O O O Si O O Si O Si O Si Si Si O O Si O Si Si O O O O O O O O O Si Si Si Si O O O O Si Si Si Si O O O O O O Si O Si Si Si O Si Si O O O Si O O O O O O O O O Hf O O Hf O O O O Hf Hf O Hf Hf O O O O O O O Hf Hf Hf O O O Hf O O O O Hf O O O O O Hf Hf O O O O Hf O O O Hf Hf O O Hf Hf O O O Hf O Hf O O Hf Hf O Hf O Hf O O O O O Ce Ce O O O O Ce Ce O O O Gd O O O Ce Gd O Ce O O", "tags": "11111101011001100110110011000111111010000000110010101101010001010100000021221212222211112112111112211221111222121222221121212211222221111121221111111111111111111111111", "positions_angstrom": [[2.569, 6.806, 12.578], [7.726, 1.987, 15.158], [9.594, 9.89, 11.09], [1.242, 0.509, 10.22], [9.593, 5.24, 11.34], [1.658, 4.981, 10.982], [4.453, 9.65, 6.942], [1.163, 8.982, 12.699], [8.537, 1.467, 6.493], [8.268, 7.282, 10.505], [3.004, 5.562, 11.658], [7.376, 3.233, 5.18], [0.946, 4.693, 7.182], [3.756, 2.838, 12.491], [6.012, 0.208, 10.879], [6.876, 3.673, 9.104], [5.668, 2.308, 6.705], [6.243, 1.175, 12.252], [1.439, 2.104, 10.454], [7.638, 4.477, 6.221], [7.462, 4.734, 10.135], [6.986, 2.114, 9.535], [7.037, 1.801, 5.966], [3.736, 7.984, 9.001], [0.958, 1.233, 16.213], [10.379, 10.264, 9.709], [4.227, 7.091, 6.594], [0.634, 2.072, 6.774], [2.06, 8.692, 7.075], [0.497, 4.199, 13.297], [9.116, 9.004, 13.422], [4.02, 5.846, 10.47], [0.041, 0.807, 13.164], [0.169, 2.806, 11.216], [8.572, 10.202, 18.668], [10.15, 5.696, 7.206], [9.033, 9.895, 17.111], [1.544, 3.213, 7.511], [5.978, 0.838, 9.352], [6.539, 0.26, 5.588], [0.088, 8.867, 8.908], [5.784, 6.479, 8.571], [7.687, 3.846, 7.719], [4.573, 2.698, 7.831], [1.697, 7.695, 13.602], [4.837, 7.069, 9.786], [0.469, 8.68, 7.326], [9.09, 5.178, 6.081], [5.522, 7.89, 10.946], [5.279, 3.87, 8.746], [3.281, 7.234, 17.335], [10.352, 9.984, 6.55], [2.794, 2.229, 11.327], [10.244, 9.83, 12.635], [9.738, 0.863, 8.68], [0.365, 4.367, 11.714], [5.798, 6.813, 6.963], [8.699, 5.821, 10.11], [4.536, 1.378, 8.787], [9.944, 0.983, 7.08], [3.575, 8.362, 7.412], [7.905, 9.839, 15.939], [6.461, 5.6, 6.134], [3.383, 2.062, 13.859], [6.073, 9.755, 6.805], [5.281, 2.473, 12.074], [9.519, 5.755, 8.699], [6.605, 8.215, 6.653], [3.15, 3.108, 7.17], [6.627, 10.364, 8.221], [1.504, 2.949, 9.099], [10.481, 7.232, 6.809], [4.505, 1.465, 22.754], [8.855, 4.408, 14.85], [1.003, 8.186, 24.144], [1.0, 9.44, 22.561], [3.612, 10.019, 18.714], [6.251, 5.601, 23.044], [2.778, 5.318, 20.956], [1.005, 6.714, 22.756], [6.251, 4.227, 24.514], [7.999, 9.442, 22.561], [9.752, 5.603, 23.044], [4.504, 2.934, 24.146], [4.896, 7.618, 19.526], [2.565, 1.382, 19.199], [9.842, 1.39, 19.327], [6.532, 5.768, 16.918], [8.002, 6.717, 22.754], [0.871, 2.635, 18.916], [4.416, 2.196, 19.096], [1.006, 4.189, 22.564], [6.308, 5.346, 20.858], [9.743, 8.455, 16.98], [2.901, 6.581, 19.29], [1.086, 9.135, 20.485], [6.249, 0.639, 15.858], [2.754, 1.787, 24.572], [2.752, 4.228, 24.522], [9.623, 0.134, 20.948], [8.025, 3.875, 20.507], [9.748, 1.788, 24.571], [2.754, 7.038, 24.572], [9.74, 2.799, 20.789], [2.246, 1.311, 17.176], [6.225, 6.216, 18.928], [2.652, 2.836, 20.69], [6.252, 9.478, 24.519], [8.003, 1.47, 22.746], [4.502, 6.717, 22.752], [2.763, 0.128, 20.961], [9.75, 0.352, 23.045], [4.464, 3.803, 20.488], [6.251, 7.036, 24.571], [9.752, 7.038, 24.57], [4.508, 9.441, 22.559], [4.5, 4.189, 22.563], [2.752, 0.352, 23.044], [7.219, 7.294, 13.794], [9.766, 5.329, 20.844], [1.001, 1.465, 22.761], [4.367, 9.29, 20.43], [4.504, 8.186, 24.144], [7.635, 7.664, 19.279], [2.753, 9.479, 24.513], [8.002, 2.936, 24.14], [6.249, 1.483, 18.86], [4.309, 10.339, 15.668], [8.002, 4.194, 22.558], [6.257, 1.785, 24.569], [8.002, 8.187, 24.145], [9.751, 4.23, 24.515], [6.255, 0.349, 23.043], [1.296, 7.925, 18.806], [7.975, 5.0, 18.84], [0.985, 4.034, 20.448], [8.135, 9.207, 20.434], [6.265, 10.303, 20.61], [1.002, 2.938, 24.148], [9.588, 5.777, 16.79], [2.753, 5.6, 23.049], [9.747, 9.479, 24.516], [1.226, 5.348, 18.896], [6.307, 2.784, 20.596], [8.126, 2.397, 18.77], [5.76, 10.752, 13.514], [2.624, 9.079, 16.98], [9.827, 6.639, 18.797], [6.117, 10.445, 17.678], [0.929, 10.559, 19.124], [1.442, 10.471, 15.29], [9.839, 8.115, 20.556], [8.648, 7.498, 15.066], [3.267, 10.443, 13.894], [4.447, 5.086, 18.95], [0.524, 6.927, 14.405], [0.46, 2.603, 15.539], [0.532, 4.844, 15.393], [6.093, 2.386, 16.999], [3.615, 4.427, 12.648], [10.048, 0.708, 16.99], [7.637, 4.024, 16.66], [7.309, 8.553, 11.862], [7.781, 1.572, 12.349], [9.22, 2.449, 13.72], [2.774, 8.031, 20.79], [2.794, 8.358, 14.612]]}, "run_times": ["melt and quench of 2 cells with the learned potential PET-MAD, 64 runs (167 atoms): 2,707 to 6,148 s each on 4 vCPUs (AMD EPYC, Intel Xeon).", "r²SCAN relaxation in VASP, 127 runs (167 atoms): 1,610 to 22,745 s each on 16 vCPUs (AMD EPYC, Intel Xeon).", "HSE06 single point in VASP, 4 runs (167 atoms): 1,684 to 2,945 s each on 16 vCPUs (AMD EPYC, Intel Xeon).", "r²SCAN relaxation in VASP, with no result as it passed its time limit: 24,004 s on 16 vCPUs (Intel Xeon)."]}